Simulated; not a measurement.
{"formula": "Ca2Pt2Ga", "space_group": "C2/c", "property": "electric field gradients and quadrupole couplings", "method": {"name": "r²SCAN", "program": "dft", "known_error": "In our tests on 74 crystals, 83 quadrupole couplings of various elements lay typically 10% from the measured ones, and within 25% four times in five, though small ones can be far off."}, "notes": ["The gradients are for atoms at rest. Vzz is the tensor's principal value of largest size. A coupling is the size of eQVzz/h, for the isotope's tabulated quadrupole moment Q (Stone, IAEA, INDC(NDS)-0833, 2021).", "Spin–orbit coupling is left out, which can move the gradients at and beside Pt. In our tests it moved some heavy elements' by next to nothing, and Bi's in Bi₂Se₃ by over half."], "caution": "Some of these results are doubtful; see the notes after them.", "values": {"sites": {"Ca": {"Vzz_1e21_V_per_m2": 2.99, "asymmetry": 0.91, "isotope": "43Ca", "quadrupole_coupling_size_MHz": 2.95, "highest_NQR_line_MHz": 0.576}, "Pt": {"Vzz_1e21_V_per_m2": null}, "Ga": {"Vzz_1e21_V_per_m2": -5.33, "asymmetry": 0.31, "Vzz_axis": "at 13° to its shortest bond (to Pt)", "isotope": "69Ga", "quadrupole_coupling_size_MHz": 22.0, "highest_NQR_line_MHz": 11.2}}}, "structure": {"cell": {"a": 9.816, "b": 5.656, "c": 7.786, "beta": 102.49}, "sites": [["Ca", "8f", 0.1499, 0.1365, 0.1496], ["Pt", "8f", 0.1303, 0.3658, 0.5031], ["Ga", "4e", 0, 0.6264, 0.25]], "relaxed_in": "r²SCAN", "starting_structure": "a calculated one from the Materials Project"}, "ground_state": {"method": "r²SCAN", "program": "dft", "energy_above_hull_meV_per_atom": 0, "magnetic_order": "none"}, "notes_on_the_results": {"notes": ["In 10²¹ V/m², Vzz comes out as −33.5 (asymmetry 0.96) at Pt. That isn't given as a value, since it's what is left of large parts that cancel, on which our codes have disagreed.", "By Löwdin's projections, Ga's p orbital along the axis of Vzz holds 0.84 electrons, and the two across it 0.84 each on average. These counts move charge from anions to cations, so they compare only between sites with like neighbours, and to about 0.03 electron. So small an imbalance says little about the gradient.", "At Ca, a coarser mesh of k-points may change the gradient by up to a quarter, or by 0.04 × 10²¹ V/m² where it is small.", "Where the asymmetry is near 1, Vzz's sign and axis say little."]}, "run_times": {"this_property": ["r²SCAN single point with electric field gradients, 2 runs (10 atoms): 11 s (968 k-points) and 18 s (1,920 k-points) on 16 vCPUs (AMD EPYC).", "r²SCAN single point (10 atoms, 400 k-points): 9 s on 16 vCPUs (AMD EPYC).", "Together these used 10 vCPU-minutes."]}}